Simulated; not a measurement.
{"material": "amorphous La₄₆Hf₃₁Al₂₃ oxide", "nominal_atomic_percent": {"Al": 8.66, "Hf": 11.68, "La": 17.33, "O": 62.34}, "how_its_cells_were_made": "The learned potential PET-MAD-S 1.6 cooled 6 melts of about 100 atoms (starting temperature 4400 to 4500 K) at 96 to 99 K/ps, with its pressure corrected to DFT's, to 45% of their starting temperature, and then to 300 K in a few ps. VASP, in r²SCAN+rVV10 without spin, then relaxed each glass's atoms and volume at 0 K. Springs kept the hot anions from pairing. So fast a quench leaves more disorder than a real glass has, and the composition may really crystallise or unmix.", "cells": 6, "density": {"method": "The volume that VASP's r²SCAN+rVV10 gave after the learned potential's quench.", "known_error": "It was 4% from the measured density (root mean square) in 45 oxide glasses and dense films.", "g_per_cm3": 6.59}, "thermal_conductivity": {"method": "Calculated by the harmonic theory of Allen and Feldman, in r²SCAN+rVV10 without spin, by our plane-wave PAW DFT code. That relaxed each cell's atoms again at its volume, to 0.003 eV/Å, and found its force constants by perturbation theory, at 500 eV and Γ. They were interpolated to 4×4×4 wavevectors, with the long-ranged forces of the Born charges. A mode's diffusivity sums its couplings to the others by the heat flux, and we gave that sum's delta function a Gaussian's standard deviation of 0.99 to 1 meV, which is four spacings of the lower half of the modes. The modes have Bose–Einstein statistics, and the structure is frozen at every temperature. Anharmonicity, the long free paths of sound waves, any electrons' heat and a film's interfaces are left out.", "known_error": "It usually reads low, and it failed its check on films. For about 55 bulk oxide glasses at room temperature, it gave a median 0.8 of the measured value, and 0.65 to 1.1 for eight in ten. About a quarter of those were measured as diffusivities, which we multiplied by our own heat capacities. For 19 oxide and nitride films the median was 0.8 too, but that range was 0.5 to 1.6, and it predicted the changes between one laboratory's films no better than assuming none. In–Zn and In–Ga–Zn oxides read 0.45 to 0.75, and no oxide of Hf or Zr could be checked. Other temperatures are nearly unchecked, and the cold values can be much lower still, as Si₃N₄'s was at 100 K.", "numerical_tests": "In tests on three to fourteen oxide cells each, other k-points, a higher cutoff or HSE06 moved the value at 300 K by under 2%. Twice the atoms moved Al₂O₃'s by 2%, and SiO₂'s by −1 ± 8%. VASP's force constants, with our own sum, agreed within 3% in two cells.", "cautions": ["Some of these results are doubtful; see the notes after them."], "at_300_k_w_per_m_k": 0.743, "its_standard_error_over_the_cells": 0.01, "by_cell_at_300_k_w_per_m_k": {"1": 0.797, "2": 0.729, "3": 0.697, "4": 0.721, "5": 0.767, "6": 0.745}, "thermal_diffusivity_at_300_k_mm2_per_s": 0.333, "by_temperature_w_per_m_k": {"100 K": 0.394, "150 K": 0.53, "200 K": 0.628, "250 K": 0.695, "300 K": 0.743, "400 K": 0.8, "500 K": 0.832, "600 K": 0.851}, "notes_on_the_results": {"cautions": ["In cell 1, some interpolated modes away from Γ are imaginary, and are left out."]}}, "minimum_thermal_conductivity": {"method": "Cahill and Pohl's formula, for comparison, with the speeds of sound from Voigt's averages of VASP's r²SCAN+rVV10 elastic constants. For those a learned potential proposed how the ions follow a strain.", "known_error": "For about 75 oxides and nitrides, the value at 300 K was a median 1.0 times the measured one, and 0.7 to 1.6 for eight in ten. Such cells' Young's moduli average about a fifth under the measured ones, so the speeds are probably a tenth low.", "longitudinal_and_transverse_speeds_km_per_s": [4.64, 2.39], "at_300_k_w_per_m_k": 0.81, "at_high_temperature_w_per_m_k": 0.88}, "thermodynamics": {"method": "Our harmonic sums over the same r²SCAN+rVV10 modes of our DFT code, at constant volume.", "known_error": "They weren't checked against measurements. They leave out anharmonicity, expansion, the glass transition and the configurational entropy.", "heat_capacity_j_per_g_k": {"100 K": 0.154, "150 K": 0.222, "200 K": 0.273, "250 K": 0.311, "300 K": 0.338, "400 K": 0.373, "500 K": 0.393, "600 K": 0.405}, "vibrational_entropy_at_300_k_j_per_k_and_mole_of_atoms": 22.0, "zero_point_energy_mev_per_atom": 64.0}, "vibrations": {"method": "Our sums over the same harmonic r²SCAN+rVV10 modes and Allen–Feldman diffusivities of our DFT code, with the cells pooled. A participation ratio is 1 where all atoms share a mode's energy equally.", "known_error": "They weren't checked against measurements. In four cells of various glasses, VASP's wavenumbers agreed within about 5 cm⁻¹ (root mean square). So small a cell describes the lowest band poorly, and overstates a localised mode's participation ratio.", "columns": ["per cent of the modes", "their mean diffusivity in mm²/s", "per cent of the conductivity at 300 K", "their mean participation ratio at Γ", "per cent of the infrared intensity at Γ, by the Born charges of every cell"], "by_wavenumber_per_cm": {"0 to 50": [2.5, 0.749, 7.2, 0.17, 0.2], "50 to 100": [9.9, 0.464, 17.5, 0.24, 1.4], "100 to 150": [10.9, 0.384, 15.7, 0.28, 3.4], "150 to 200": [9.4, 0.301, 10.3, 0.35, 5.8], "200 to 250": [8.4, 0.259, 7.7, 0.39, 9.6], "250 to 300": [7.8, 0.273, 7.2, 0.36, 12.7], "300 to 350": [7.7, 0.301, 7.3, 0.35, 13.4], "350 to 400": [7.1, 0.33, 7.0, 0.35, 8.6], "400 to 450": [6.5, 0.323, 5.8, 0.32, 8.5], "450 to 500": [5.8, 0.297, 4.4, 0.3, 5.9], "500 to 550": [5.1, 0.301, 3.6, 0.27, 6.8], "550 to 600": [3.8, 0.283, 2.3, 0.24, 4.8], "600 to 650": [3.3, 0.235, 1.5, 0.21, 4.1], "650 to 700": [3.2, 0.179, 1.0, 0.18, 3.5], "700 to 750": [3.2, 0.143, 0.7, 0.14, 3.3], "750 to 800": [2.4, 0.132, 0.4, 0.11, 3.6], "800 to 850": [1.8, 0.118, 0.3, 0.08, 2.6], "850 to 900": [1.0, 0.074, 0.1, 0.05, 1.2], "900 to 950": [0.3, 0.072, 0.0, 0.03, 0.7]}}, "dielectric_response": {"method": "Perturbation theory in r²SCAN+rVV10 by our DFT code, on a shifted 2×2×2 mesh, with the ions' part from the harmonic modes at Γ. One soft mode can dominate that part in a cell, so these are medians over every cell.", "known_error": "These weren't themselves checked against measurements. In 356 oxide cells both constants were a median 2% above those of a method in VASP, whose static constant erred by about 25% against measured oxides. That one was 1.6 to 1.8 times too high for five of nine films with much La or Zr, and only 0.4 to 0.6 of the four highest measured constants, those of Nb₂O₅, SrTa₂O₆, LaLuO₃ and a bismuth borate.", "electronic_dielectric_constant": 3.91, "static_dielectric_constant": 19.4, "mean_born_charges_e": {"Al": 2.75, "Hf": 4.67, "La": 4.12, "O": -2.4}}, "run_times": ["r²SCAN+rVV10 relaxation, perturbation theory with a field and Allen–Feldman sums in our DFT code, 6 runs (98 to 101 atoms): 614 to 789 s each on 16 vCPUs (AMD EPYC)."]}